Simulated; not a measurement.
{"formula": "LiVO2", "space_group": "R-3m", "property": "relaxed structure and ground state", "method": {"name": "r²SCAN+rVV10", "program": "dft", "in_general": "The crystal is relaxed with density functional theory in a plane-wave PAW code, using r²SCAN+rVV10, with spin. That is r²SCAN, a meta-GGA functional, with the nonlocal rVV10 term for dispersion forces. DFT starts from a learned potential's guess (PET-MAD or PET-OMat) where that lies near the starting structure, and from the starting structure too where the guess goes far. A few collinear magnetic orders are tried wherever a moment survives, and the relaxation keeps the starting symmetry unless such an order lowers it. All this is at 0 K, for perfectly ordered crystals, without zero-point energy, spin–orbit coupling or a Hubbard U."}, "caution": "Some of these results are doubtful; see the notes after them.", "values": {"volume_Å3_per_atom": 8.69, "density_g_per_cm3": 4.29, "formation_energy_eV_per_atom": -2.592, "cohesive_energy_eV_per_atom": 5.66, "band_gap_eV": 0.48, "least_direct_gap_eV": 0.67, "magnetic_order": "antiferromagnetic", "net_spin_moment_μB_per_formula_unit": 0.0, "largest_atomic_spin_moment_μB": 1.39}, "structure": {"cell": {"a": 2.881, "c": 14.511}, "sites": [["Li", "3a", 0, 0, 0], ["V", "3b", 0, 0, 0.5], ["O", "6c", 0, 0, 0.2449]], "relaxed_in": "r²SCAN+rVV10", "starting_structure": "a calculated one from the Materials Project", "before_relaxation": {"space_group": "R-3m", "cell": {"a": 2.888, "c": 14.577}, "sites": [["Li", "3a", 0, 0, 0], ["V", "3b", 0, 0, 0.5], ["O", "6c", 0, 0, 0.2451]]}}, "notes_on_the_results": {"notes": ["Relaxed LiVO₂: space group R-3m, 4 atoms in the primitive cell, 8.69 Å³ per atom, 4.29 g/cm³", "Neighbours: Li has 6 O at 2.10 Å [LiO₆ octahedron, angles 87 to 93°]. V has 6 O at 2.01 Å [VO₆ octahedron]. O has 3 V at 2.01 Å and 3 Li at 2.10 Å. The shortest Li–Li distance is 2.88 Å, V–V 2.88 Å and Li–V 2.94 Å.", "Formation energy: −2.592 eV per atom, from bcc Li (space group Im-3m), bcc V (space group Im-3m) and O₂ molecules.", "Magnetism: undecided, since the states that were compared may fill their orbitals differently. The results here are for the one that ends lowest, which is antiferromagnetic, with no net moment. Spins are opposed in 2/3 of the V–V pairs at 2.88 Å. The spins form alternating (012) layers, 2.4 Å apart. The moments within atomic spheres, whose radii are about 0.4 of each atom's shortest bond and so grow with it, are V ±1.39 μB.", "This is the lowest state found from ten collinear starts. On the structure relaxed from parallel spins, rougher runs with fewer k-points give the states these energies in meV per V, by the share of V–V pairs that are opposed: this order (2/3 at 2.91 Å, 2/3 at 5.04 Å and 2/3 at 5.09 Å), −58; 2/3 at 2.91 Å, 2/3 at 5.04 Å and half at 5.09 Å, −58; 2/3 at 2.91 Å, 2/3 at 5.04 Å and 1/3 at 5.09 Å, −58; 2/3 at 2.91 Å, 1/3 at 5.04 Å and 2/3 at 5.09 Å, −48; parallel, 0. With each relaxed and with the full k-points, this state lies 82 meV per V below parallel spins. The list leaves out further states, from −48 up.", "This order drops a symmetry axis through the V ions, whose partly filled d level can then take a filling of its orbitals that parallel spins may have missed. So its difference from parallel spins may not be a coupling of the spins and isn't counted as one, and the order is in doubt.", "This order strains the crystal by up to 1.1% and shifts atoms by up to 0.02 Å, which is averaged out in the structure above. Before that averaging, V has 6 O (4 at 2.00 and 2 at 2.05 Å).", "Band gap (r²SCAN+rVV10): 0.48 eV, indirect. The least direct gap is 0.67 eV. That is in the zone of the magnetic cell, which is twice as large as the crystal's primitive cell and folds its bands."], "on_the_method": {"caveats": ["This order drops a symmetry axis through the V ions, whose partly filled d level can then take a filling of its orbitals that parallel spins may have missed. So its difference from parallel spins may not be a coupling of the spins and isn't counted as one, and the order is in doubt."]}}, "run_times": {"this_calculation": ["r²SCAN+rVV10 single point, 13 runs: from 3 s (4 atoms, 432 k-points, light settings) to 13 s (4 atoms, 1,600 k-points, spin-polarised) on 4 vCPUs (AMD EPYC), summing to 74 s.", "r²SCAN+rVV10 single point, 7 runs (spin-polarised): from 5 s (16 atoms, 108 k-points, light settings) to 26 s (16 atoms, 400 k-points, light settings) on 16 vCPUs, summing to 70 s.", "r²SCAN+rVV10 relaxation (4 atoms, 500 k-points, spin-polarised, 7 steps): 7 s on 4 vCPUs (AMD EPYC).", "r²SCAN+rVV10 relaxation, 3 runs (spin-polarised): from 11 s (8 atoms, 250 k-points, 7 steps) to 28 s (8 atoms, 560 k-points, 10 steps) on 16 vCPUs, summing to 52 s.", "r²SCAN+rVV10 single point with band energies, 3 runs (8 atoms, 560 k-points, spin-polarised): from 8 s (bands at 17 k-points) to 19 s (bands at 88 k-points) on 16 vCPUs, summing to 38 s.", "Together these used 48 vCPU-minutes."]}}